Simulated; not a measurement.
{"formula": "C15H12N2O4S", "space_group": "P-1", "property": "Bader charges", "method": {"name": "r²SCAN+rVV10, with Bader's analysis of the density", "program": "our DFT code", "known_error": "In our tests on over 100 crystals, our DFT code's and VASP's mean charges of an element differed by 0.01 e in the median, and by about 0.3 e at most, in perchlorates, where our DFT code's match a calculation with all the electrons."}, "notes": ["Sites are numbered by element in the order of the structure's list, and are given only where an element's atoms differ by 0.05 e or more.", "A Bader charge is not an oxidation state: in a salt it's usually smaller, and in an alloy it also counts how the atoms share the space.", "Our own script averages the atoms' charges, and gives any maximum of the density on a bond between two like atoms of a non-metal or metalloid to those atoms."], "caution": "The crystal's structure or ground state is in some doubt; see the notes after the results.", "values": {"mean_charges_e": {"C": 0.37, "H": 0.12, "O": -1.15, "N": -1.31, "S": 0.25}, "charges_of_unlike_sites_e": {"C1": 0.58, "C2": 0.57, "C3": -0.24, "C4": 0.45, "C5": 0.43, "C6": -0.17, "C7": 0.44, "C8": 0.02, "C9": 0.14, "C10": 0.55, "C11": 0.44, "C12": 0.56, "C13": 0.46, "C14": 0.47, "C15": 0.88, "H1": 0.06, "H2": 0.14, "H3": 0.06, "H4": 0.09, "H5": 0.1, "H6": 0.06, "H7": 0.08, "H8": 0.06, "H9": 0.06, "H10": 0.51, "H11": 0.12, "H12": 0.05}, "mean_basin_volumes_Å3": {"C": 9.0, "H": 5.7, "O": 14.2, "N": 17.2, "S": 24.5}}, "structure": {"cell": {"a": 7.986, "b": 9.456, "c": 10.066, "alpha": 106.45, "beta": 96.96, "gamma": 113.54}, "sites": [["C", "2i", 0.0096, 0.2613, 0.1263], ["C", "2i", 0.0694, 0.4341, 0.1944], ["C", "2i", 0.0843, 0.2251, 0.0133], ["C", "2i", 0.1357, 0.7843, 0.6924], ["C", "2i", 0.1582, 0.631, 0.6806], ["C", "2i", 0.1915, 0.5299, 0.1329], ["C", "2i", 0.2114, 0.1751, 0.6438], ["C", "2i", 0.2614, 0.8175, 0.2819], ["C", "2i", 0.2762, 0.7069, 0.1665], ["C", "2i", 0.295, 0.0904, 0.4358], ["C", "2i", 0.3091, 0.9852, 0.3121], ["C", "2i", 0.3314, 0.2414, 0.4203], ["C", "2i", 0.3441, 0.3486, 0.6563], ["C", "2i", 0.3708, 0.2306, 0.2885], ["C", "2i", 0.3844, 0.7681, 0.0761], ["H", "2i", 0.0142, 0.7562, 0.6082], ["H", "2i", 0.0674, 0.1061, 0.9464], ["H", "2i", 0.0642, 0.1464, 0.6009], ["H", "2i", 0.179, 0.5783, 0.5765], ["H", "2i", 0.1987, 0.769, 0.359], ["H", "2i", 0.2285, 0.1618, 0.748], ["H", "2i", 0.2636, 0.8792, 0.6844], ["H", "2i", 0.2778, 0.661, 0.7668], ["H", "2i", 0.3095, 0.4368, 0.7278], ["H", "2i", 0.3787, 0.0415, 0.1264], ["H", "2i", 0.4024, 0.3177, 0.2344], ["H", "2i", 0.4914, 0.377, 0.6981], ["O", "2i", 0.0102, 0.4961, 0.3082], ["O", "2i", 0.1097, 0.8548, 0.8307], ["O", "2i", 0.2528, 0.0529, 0.5511], ["O", "2i", 0.3237, 0.3689, 0.52], ["N", "2i", 0.3578, 0.0777, 0.2251], ["N", "2i", 0.4809, 0.8203, 1.0066], ["S", "2i", 0.231, 0.4026, 0.9921]], "relaxed_in": "r²SCAN+rVV10", "starting_structure": "a measured one from the Crystallography Open Database"}, "ground_state": {"method": "r²SCAN+rVV10", "program": "our DFT code", "energy_above_hull_meV_per_atom": 336, "magnetic_order": "none"}, "notes_on_the_results": {"notes": ["The remaining notes are on the crystal's structure and ground state.", "In our tests on crystals of molecules, so narrow a gap in r²SCAN+rVV10 was typically 25 to 40% narrower than HSE06's, which may itself be too narrow."]}, "run_times": {"this_property": ["Our DFT code, r²SCAN+rVV10 single point with Bader charges (68 atoms, 60 k-points): 35 s on 16 vCPUs (AMD EPYC)."]}}